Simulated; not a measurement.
{"formula": "SrMnTa2N4", "space_group": "Cmcm", "property": "relaxed structure and formation energy", "method": {"name": "r²SCAN", "program": "dft", "known_error": "On magnetic metals in our tests, it missed measured formation enthalpies by 0.08 eV per atom and volumes by 2% on average. Its competing phases and elements may have used any of our builds. Put on one zero, their energies agreed within 0.13 meV per atom in nine of ten, but about one magnetic run in fifty ended in another state."}, "notes": ["A learned potential took the relaxation's first steps, and DFT finished it. No distortion of lower symmetry was looked for, except any that an order of spins or orbitals brings, so the crystal may be unstable against one.", "The values with spin–orbit coupling rest on a further run, with no atom moved and the spins started along c. All the others leave it out.", "The hull is built from a list of measured and predicted phases of these elements, in the same method. Most of those were relaxed by a learned potential and then loosely by DFT, which in a few left the potential's cell as it was.", "In our tests the cohesive energies of 22 transition metals missed by 0.4 eV per atom on average, and a compound carries its elements' errors in proportion.", "A label such as N1 counts that element's sites, in the structure's order.", "Our list of phases has no other structure of this formula, so none was compared.", "r²SCAN can give a metal moments that are too large, or that the real one lacks, and can choose the wrong order."], "caution": "Some of these results are doubtful; see the notes after them.", "values": {"formation_energy_eV_per_atom": -1.067, "energy_above_hull_meV_per_atom": 115, "cohesive_energy_eV_per_atom": 6.08, "band_gap_eV": 0.0, "states_at_fermi_level_per_eV_per_atom": 0.06, "unenhanced_sommerfeld_coefficient_mJ_per_K2_per_mol_of_atoms": 0.13, "density_g_per_cm3": 9.76, "volume_Å3_per_atom": 11.92, "magnetic_order": "antiferromagnetic", "kind_of_order_is_decided_in_this_method": true, "net_moment_μB_per_formula_unit": 0.0, "formation_energy_with_spin_orbit_eV_per_atom": -1.062, "band_gap_with_spin_orbit_eV": 0.0, "states_at_fermi_level_with_spin_orbit_per_eV_per_atom": 0.06, "dimensions_of_bonding": 3, "is_polar": false, "nearest_neighbours_Å": {"Mn–N": 1.92, "Ta–N": 2.02, "Sr–N": 2.47}, "neighbours": {"Sr": "8 N (2 at 2.47, 4 at 2.66 and 2 at 2.95 Å) and 3 Mn (1 at 2.95 and 2 at 2.98 Å)", "Mn": "4 N at 1.92 Å and 4 Ta at 2.76 Å [MnN₄ tetrahedron]", "Ta": "6 N at 2.02 to 2.30 Å, 2 Mn at 2.76 Å and 5 Ta (1 at 3.02, 2 at 3.19 and 2 at 3.25 Å) [TaN₆ octahedron, uneven bonds, angles 82 to 99°]", "N1": "4 Ta at 2.20 Å and 2 Sr at 2.95 Å", "N2": "2 Mn at 1.92 Å (113° apart), 2 Ta at 2.30 Å and 2 Sr at 2.47 Å", "N3": "1 Mn at 1.92 Å, 3 Ta (1 at 2.02 and 2 at 2.29 Å) and 2 Sr at 2.66 Å"}, "shortest_distances_of_other_pairs_Å": {"Sr–Sr": 3.19, "Mn–Mn": 3.19, "Sr–Ta": 3.64}, "lowest_mixture_of_other_formulas": [{"formula": "Sr2TaN3", "space_group": "C2/c", "share_of_atoms": 0.375, "formation_energy_eV_per_atom": -1.357, "structure_is_from": "the Materials Project"}, {"formula": "TaN", "space_group": "P-62m", "share_of_atoms": 0.25, "formation_energy_eV_per_atom": -1.359, "structure_is_from": "the Materials Project"}, {"formula": "Mn3N2", "space_group": "I4/mmm", "share_of_atoms": 0.208, "formation_energy_eV_per_atom": -0.585, "structure_is_from": "the Materials Project"}, {"formula": "Ta3N5", "space_group": "Cmcm", "share_of_atoms": 0.167, "formation_energy_eV_per_atom": -1.274, "structure_is_from": "the Materials Project"}], "energy_above_that_mixture_meV_per_atom": 115}, "structure": {"cell": {"a": 3.193, "b": 10.921, "c": 10.943}, "sites": [["Sr", "4c", 0, 0.1013, 0.25], ["Mn", "4c", 0, 0.8315, 0.25], ["Ta", "8f", 0, 0.3705, 0.0479], ["N", "4a", 0, 0, 0], ["N", "4c", 0, 0.4287, 0.25], ["N", "8f", 0, 0.2686, 0.6057]], "relaxed_in": "r²SCAN", "before_relaxation": {"source": "a calculated one from the Alexandria database", "space_group": "Cmcm", "cell": {"a": 3.153, "b": 11.012, "c": 10.915}, "sites": [["Sr", "4c", 0, 0.1043, 0.25], ["Mn", "4c", 0, 0.8374, 0.25], ["Ta", "8f", 0, 0.3685, 0.0491], ["N", "4a", 0, 0, 0], ["N", "4c", 0, 0.4267, 0.25], ["N", "8f", 0, 0.2663, 0.6087]]}}, "notes_on_the_results": {"notes": ["The states at the Fermi level are averaged over about 0.1 eV. Its bands overlap so little that this average may be what gives it most of them, so they and the Sommerfeld coefficient are only rough.", "Through its 8 N, Sr shares faces with 2 Sr, edges with 3 Mn and 10 Ta, and corners with 2 Sr, 2 Mn and 4 Ta. Through its 4 N, Mn shares edges with 3 Sr and 4 Ta, and corners with 2 Sr, 2 Mn (Mn–N–Mn 113°) and 2 Ta. Through its 6 N, Ta shares edges with 5 Sr, 2 Mn and 5 Ta, and corners with 2 Sr, 1 Mn and 3 Ta (Ta–N–Ta 148 to 180°).", "The formation energy is relative to fcc Sr (ferromagnetic in r²SCAN, unlike the real metal; the moments lower that metal by about 8 meV per Sr atom), antiferromagnetic δ-Mn (lower in r²SCAN than its usual form), bcc Ta and N₂ molecules.", "In its magnetic order, a distortion strains the crystal by up to 0.4% and shifts atoms by up to 0.06 Å, which is averaged out in the structure that is given.", "It has no gap, as the valence and conduction bands overlap, by at least 0.07 eV.", "With spin–orbit coupling it has no gap, as the valence and conduction bands overlap by at least 0.04 eV. Without it there is none, as they overlap by at least 0.07 eV. The two overlaps come from different k-points, so a change in them needn't all be the coupling's.", "Its bands, in r²SCAN, touch or overlap only slightly, and that functional can close a real gap."]}, "run_times": {"relaxation_and_ground_state": ["The learned potential PET-OMat, first guess at the structure, which DFT may not use (16 atoms): 10 s on 4 vCPUs (AMD EPYC).", "r²SCAN single point, 2 runs (16 atoms): 12 s (240 k-points, light settings) and 19 s (80 k-points, spin-polarised) on 4 vCPUs (AMD EPYC).", "r²SCAN single point, 25 runs (spin-polarised): from 9 s (16 atoms, 240 k-points, light settings) to 89 s (64 atoms, 72 k-points, light settings) on 16 vCPUs (AMD EPYC), summing to 13 min.", "r²SCAN relaxation, 5 runs (spin-polarised): from 25 s (16 atoms, 240 k-points, 7 steps) to 4.3 min (64 atoms, 48 k-points, 11 steps) on 16 vCPUs (AMD EPYC), summing to 7.7 min.", "r²SCAN single point with band energies, 3 runs (32 atoms, 288 k-points, spin-polarised): from 82 s (bands at 40 k-points) to 2.0 min (bands at 201 k-points) on 16 vCPUs (AMD EPYC), summing to 5.0 min.", "r²SCAN single point with density of states (32 atoms, 48 k-points, 384-point k-mesh for the density of states, spin-polarised): 96 s on 16 vCPUs (AMD EPYC).", "r²SCAN+SOC single point with density of states (32 atoms, 48 k-points, 384-point k-mesh for the density of states): 23 min on 16 vCPUs (AMD EPYC).", "r²SCAN+SOC single point with band energies (32 atoms, 48 k-points, bands at 15 k-points): 70 s on 16 vCPUs (AMD EPYC).", "Together these used 14 vCPU-hours."]}}